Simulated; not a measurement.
{"fragment": "N", "formula": "N", "covered_by": "(EtCp)*, 4 in the cell, or 2.3 a nm²", "abbreviations": {"EtCp": "ethylcyclopentadienyl, C7H9"}, "face": "Mo(110)", "about": "Part of a network of reactions for the thermal atomic layer deposition of Mo on itself. The slab was cut from the crystal at rev-vdW-DF2's lattice (a = 3.149 Å), and is 6.7 Å thick, with its lowest 50% of atoms held. In rev-vdW-DF2's tests of this slab with Cl, CO and an adatom, a finer k-mesh than the energies' moved an energy of adsorption by up to 0.03 eV (1.5%), a wider cell (where the site was the same) by 0.02 eV (0.8%), and more held layers by 0.02 eV (0.9%), where the percentages are of those energies' mean size. ", "method": "Plane-wave PAW DFT in our DFT code. rev-vdW-DF2 made the structures and vibrations, from starts that learned potentials proposed, and r²SCAN+rVV10, optB88-vdW and RPBE are single points on those structures. optB88-vdW is close kin to rev-vdW-DF2, so their agreement shows little. RPBE has no dispersion, so it binds large fragments too weakly, to the slab and to each other. A star marks what is adsorbed. Energies are electronic, with no zero-point energy unless they say so. PET-MAD ran with D3 dispersion. The slab is Mo100, with its lowest 50 atoms held, in a cell of 1.75 nm² by 25 Å, with a dipole correction. Its k-mesh is 2×2 shifted for structures and 3×3 for energies, which are extrapolated from a Gaussian smearing of 0.2 eV. Each energy had a search for lower electronic states. rev-vdW-DF2's also tested for a magnet, and the other methods have spin only where it found one. In a bond or a structure the slab's atoms are marked (s) and the layer's (l), and z is from the slab's highest atom under the layer alone. Atoms count as bonded within 1.22 times the sum of their covalent radii plus 0.1 Å, and hollows of different stacking aren't told apart. Wavenumbers are with the slab held still, so by the reduced mass the stretch of a bond to one of its atoms is too low, by up to about half where that atom is much the lighter. The layer is held still too, so the stretch of a heavy atom's bond to one of its light atoms can be several times too low. The layer's copies are spectators, and whatever the equation names is added to them. Every structure has that same count, which stay whole on the slab but are arranged anew, and its energy is taken against the layer alone, as its own search arranged it, which needn't be the lowest way. What is added can squeeze the spectators into the rest of a small cell, which can cost more than on a wide face at this coverage. Only a metal atom that is added, bare or in a complex, may bond to spectators, and not if one of its ligands is their like. Any other bond to one counts as another species, and so as another step. Whether such a layer would form, or last at a process's temperature, isn't tested here.", "the_layer_alone_in_rev-vdW-DF2": {"copies_by_their_bonds": {"C to 1 Mo; C to 2 Mo (×4)": 3, "C to 1 Mo (×2); C to 2 Mo; C to 3 Mo (×2)": 1}}, "known_errors": ["Against 9 binding energies of H, O and small molecules on Ru, Rh and Ir, derived from measurements, the mean absolute error was 0.33 eV (29% of the mean size) in rev-vdW-DF2, 0.49 (43%) in r²SCAN+rVV10, 0.33 (29%) in optB88-vdW and 0.29 (25%) in RPBE. In rev-vdW-DF2, all of them were too strong. RPBE's error is mostly that of NH₃ and two alkanes, which it binds too weakly or not at all. In rev-vdW-DF2, 7 differences between them of over 0.2 eV (0.61 on average) were 25% off, and 100% had the right sign. So rev-vdW-DF2 missed our pass mark (0.2 eV and 25%, with differences under 50% off and 85% right in sign). Trends between faces are barely tested. No measured case had a halogen, a precursor or a large ligand, or was on Mo or a compound.", "That check is of clean faces. Among spectators only two values were checked, water's binding among O on Ru and CO's barrier to burning among O on Rh (with 0.44 of a layer, against the measured 0.5), and the mean absolute error was 0.18 eV (20% of the mean size) in rev-vdW-DF2, 0.33 (37%) in r²SCAN+rVV10, 0.18 (21%) in optB88-vdW and 0.27 (30%) in RPBE. These are too few for a pass.", "A lower arrangement may exist. A fragment that is no step's reactant has seldom had such a start.", "Of 161 random states and tops on covered faces, a search twice as long from another seed found one lower by over 0.1 eV for 29 (18%), by 1.12 eV at most, and only a higher one for 25. It found one for 1 of the 2 that had none.", "In 14 random cases with no spin in the narrower cells, VASP's r²SCAN+rVV10 gave the saddles' heights over their two ends within 0.008 eV of this program's on average (1.0% of their mean size), and 0.04 eV at worst."], "search": "The learned potential PET-MAD relaxed 73 starts, and then 32 changes to the lowest. Some were set aside, as a spectator broke up (12 starts); it bonded to a spectator (3 starts). Another learned potential relaxed the lowest again. DFT relaxed 4 of the proposed structures.", "reaction": "NH3(g) → N* + 1.5 H2(g)", "its_energy_eV": {"covered": {"rev-vdW-DF2": -0.92, "r²SCAN+rVV10": -0.94, "optB88-vdW": -0.99, "RPBE": -0.46, "range": "0.53 eV, 64% of their mean size (0.07 eV without RPBE)", "signs": "agree"}, "clean": {"rev-vdW-DF2": -0.95, "r²SCAN+rVV10": -0.95, "optB88-vdW": -1.01, "RPBE": -0.59}}, "rise_from_the_clean_face_eV": {"rev-vdW-DF2": 0.03, "r²SCAN+rVV10": 0.01, "optB88-vdW": 0.02, "RPBE": 0.13, "range": "0.12 eV, of values near zero (0.02 eV without RPBE)", "signs": "too near zero to tell"}, "in_rev-vdW-DF2": {"bonded": "N to 3 Mo", "bonded_on_the_clean_face": "N to 3 Mo", "bonds_to_the_slab_Å": {"N1–Mo(s)": [1.95, 1.97, 2.15]}, "bader_charge_e": -1.23, "work_function_eV": {"the_layer_alone": 3.34, "with_it": 3.47}, "wavenumbers_cm-1": "232 462 563", "to_the_nearest_spectators_Å": ["N1–C(l) 3.01", "N1–H(l) 3.24", "N1–H(l) 3.57"], "structure_Å": "N1 0.00 0.00 1.03; Mo(s) -0.57 -1.51 -0.10; Mo(s) -1.54 1.06 -0.04; Mo(s) 1.21 1.03 -0.11; C(l) -2.66 0.98 2.02; H(l) 2.73 -1.21 2.29; H(l) 1.40 2.95 2.48"}, "notes": ["Some of the clean face's values are from a cell of another width."], "run_times": ["a search for a fragment's layers with the learned potential PET-MAD (244 atoms): 8,285 s on 16 vCPUs (AMD EPYC).", "anneals by molecular dynamics, and relaxations with a learned potential, and not DFT (164 atoms): 132 s on one shared H100.", "relaxations with a learned potential, and not DFT, 2 runs (164 to 165 atoms): 1 to 2 s each on one shared H100.", "rev-vdW-DF2 relaxation of a slab in our DFT code, 9 runs (164 to 165 atoms): 325 to 925 s each on 16 vCPUs (AMD EPYC, Intel Xeon).", "a run of our DFT code that needed more memory, 3 runs (164 to 165 atoms): 347 to 472 s each on 16 vCPUs (AMD EPYC).", "rev-vdW-DF2 single point on a slab in our DFT code, with a search for lower electronic states, 3 runs (164 to 165 atoms): 259 to 547 s each on 32 vCPUs (AMD EPYC, Intel Xeon).", "a search for a fragment's poses with the learned potential PET-MAD (101 atoms): 94 s on 16 vCPUs (Intel Xeon).", "a search for a fragment's poses among spectators with the learned potential PET-MAD (165 atoms): 443 s on 16 vCPUs (Intel Xeon).", "rev-vdW-DF2 single point on a slab in our DFT code, with a search for lower electronic states, 2 runs (164 atoms): 218 to 1,869 s each on 16 vCPUs (Intel Xeon).", "r²SCAN+rVV10 single point on a slab in our DFT code, with a search for lower electronic states, 2 runs (164 to 165 atoms): 370 to 633 s each on 16 vCPUs (AMD EPYC, Intel Xeon).", "optB88-vdW single point on a slab in our DFT code, with a search for lower electronic states, 2 runs (164 to 165 atoms): 121 to 138 s each on 16 vCPUs (AMD EPYC).", "RPBE single point on a slab in our DFT code, with a search for lower electronic states, 2 runs (164 to 165 atoms): 90 to 348 s each on 16 vCPUs (AMD EPYC, Intel Xeon).", "rev-vdW-DF2 force constants of an adsorbate by finite differences in our DFT code (165 atoms): 323 s on 16 vCPUs (AMD EPYC)."]}